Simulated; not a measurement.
{"formula": "Ca2YMg9", "space_group": "R-3m", "property": "Bader charges", "method": {"name": "r²SCAN, with Bader's analysis of the density", "program": "our DFT code", "known_error": "In our tests on over 100 crystals, our DFT code's and VASP's mean charges of an element differed by 0.01 e in the median, and by about 0.3 e at most, in perchlorates, where our DFT code's match a calculation with all the electrons."}, "notes": ["Sites are numbered by element in the order of the structure's list, and are given only where an element's atoms differ by 0.05 e or more.", "A Bader charge is not an oxidation state: in a salt it's usually smaller, and in an alloy it also counts how the atoms share the space.", "Our own script averages the atoms' charges, and gives any maximum of the density on a bond between two like atoms of a non-metal or metalloid to those atoms.", "Electrons between the atoms, as in an electride, count as an atom's unless the density has a maximum there."], "values": {"mean_charges_e": {"Ca": 1.27, "Y": 1.32, "Mg": -0.11}, "charges_of_unlike_sites_e": {"Mg1": -1.49, "Mg2": -0.77, "Mg3": 0.35}, "mean_basin_volumes_Å3": {"Ca": 17.8, "Y": 25.0, "Mg": 25.2}, "electrons_outside_the_atoms_per_formula_unit": 2.9}, "structure": {"cell": {"a": 6.109, "c": 29.507}, "sites": [["Ca", "6c", 0, 0, 0.1415], ["Y", "3a", 0, 0, 0], ["Mg", "3b", 0, 0, 0.5], ["Mg", "6c", 0, 0, 0.3336], ["Mg", "18h", 0.1654, 0.8346, 0.2511]], "relaxed_in": "r²SCAN", "starting_structure": "a calculated one from the Alexandria database"}, "ground_state": {"method": "r²SCAN", "program": "our DFT code", "energy_above_hull_meV_per_atom": 35, "magnetic_order": "none"}, "notes_on_the_results": {"notes": ["The density has maxima away from the nuclei, whose 2.90 electrons per formula unit belong to no atom.", "The basins leave out 10% of the cell, where the density is under 0.001 electrons per bohr³ or belongs to no atom."]}, "run_times": {"this_property": ["Our DFT code, r²SCAN single point with Bader charges (12 atoms, 256 k-points): 43 s on 4 vCPUs (AMD EPYC)."]}}